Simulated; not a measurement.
{"formula": "MnPdAu2", "space_group": "P4/mmm", "property": "relaxed structure and formation energy", "method": {"name": "r²SCAN", "program": "our DFT code", "known_error": "On magnetic metals in our tests, it missed measured formation enthalpies by 0.08 eV per atom and volumes by 2% on average. Its competing phases and elements may have used any of our builds. Put on one zero, their energies agreed within 0.13 meV per atom in nine of ten, but about one magnetic run in fifty ended in another state."}, "notes": ["A learned potential took the relaxation's first steps, and DFT finished it. No distortion of lower symmetry was looked for, except any that an order of spins or orbitals brings, so the crystal may be unstable against one.", "The values with spin–orbit coupling rest on a further run, with no atom moved and the spins started along c. All the others leave it out. In our tests on six compounds, our DFT code and VASP differed by 0.01 eV per atom on average in the coupling's effect on the formation energy.", "The hull is built from a list of measured and predicted phases of these elements, in the same method. Most of those were relaxed by a learned potential and then loosely by DFT, which in a few left the potential's cell as it was.", "In our tests the cohesive energies of 22 transition metals missed by 0.4 eV per atom on average, and a compound carries its elements' errors in proportion.", "The states at the Fermi level are averaged over about 0.1 eV.", "The formation energy is relative to antiferromagnetic δ-Mn (lower in r²SCAN than its usual form), fcc Pd (ferromagnetic in r²SCAN, unlike the real metal; the moments lower that metal by about 10 meV per Pd atom) and fcc Au.", "r²SCAN can give a metal moments that are too large, or that the real one lacks, and can choose the wrong order."], "values": {"formation_energy_eV_per_atom": -0.357, "energy_above_hull_meV_per_atom": 0, "cohesive_energy_eV_per_atom": 3.9, "band_gap_eV": 0.0, "states_at_fermi_level_per_eV_per_atom": 0.21, "unenhanced_sommerfeld_coefficient_mJ_per_K2_per_mol_of_atoms": 0.5, "density_g_per_cm3": 14.25, "volume_Å3_per_atom": 16.18, "magnetic_order": "antiferromagnetic", "kind_of_order_is_decided_in_this_method": true, "net_moment_μB_per_formula_unit": 0.0, "formation_energy_with_spin_orbit_eV_per_atom": -0.371, "band_gap_with_spin_orbit_eV": 0.0, "states_at_fermi_level_with_spin_orbit_per_eV_per_atom": 0.22, "dimensions_of_bonding": 3, "is_polar": false, "nearest_neighbours_Å": {"Mn–Au": 2.83, "Pd–Au": 2.83}, "neighbours": {"Mn": "8 Au at 2.83 Å and 4 Pd at 2.85 Å [cuboctahedron]", "Pd": "8 Au at 2.83 Å and 4 Mn at 2.85 Å [cuboctahedron]", "Au": "4 Mn at 2.83 Å, 4 Pd at 2.83 Å and 4 Au at 2.85 Å [cuboctahedron]"}, "shortest_distances_of_other_pairs_Å": {"Mn–Mn": 3.99, "Pd–Pd": 3.99}, "lowest_mixture_of_other_formulas": [{"formula": "Mn2Pd3Au3", "space_group": "Cmmm", "share_of_atoms": 0.667, "formation_energy_eV_per_atom": -0.396, "structure_is_from": "our own calculations"}, {"formula": "MnAu4", "space_group": "I4/m", "share_of_atoms": 0.208, "formation_energy_eV_per_atom": -0.199, "structure_is_from": "the Materials Project"}, {"formula": "MnAu2", "space_group": "I4/mmm", "share_of_atoms": 0.125, "formation_energy_eV_per_atom": -0.299, "structure_is_from": "the Materials Project"}], "energy_above_that_mixture_meV_per_atom": -14}, "structure": {"cell": {"a": 4.029, "c": 3.987}, "sites": [["Mn", "1a", 0, 0, 0], ["Pd", "1c", 0.5, 0.5, 0], ["Au", "2e", 0, 0.5, 0.5]], "relaxed_in": "r²SCAN", "before_relaxation": {"source": "a calculated one from the Open Quantum Materials Database", "space_group": "P4/mmm", "cell": {"a": 4.051, "c": 4.036}, "sites": [["Mn", "1a", 0, 0, 0], ["Pd", "1c", 0.5, 0.5, 0], ["Au", "2e", 0, 0.5, 0.5]]}}, "notes_on_the_results": {"notes": ["Another structure of this formula, one from OQMD in space group I-4m2, lies 12 meV per atom above the crystal.", "Its electrons could fill whole bands, but these overlap the next by at least 1.87 eV."]}, "run_times": {"relaxation_and_ground_state": ["The learned potential PET-OMat, first guess at the structure, which DFT may not use (4 atoms): 10 s on 4 vCPUs (AMD EPYC).", "Our DFT code, r²SCAN single point, 8 runs (spin-polarised): from 6 s (4 atoms, 128 k-points) to 29 s (8 atoms, 648 k-points) on 4 vCPUs (AMD EPYC), summing to 1.9 min.", "Our DFT code, r²SCAN relaxation (4 atoms, 588 k-points, spin-polarised, 4 steps): 16 s on 4 vCPUs (AMD EPYC).", "Our DFT code, r²SCAN relaxation, 3 runs (spin-polarised): from 11 s (8 atoms, 294 k-points, 6 steps) to 18 s (8 atoms, 648 k-points, 5 steps) on 16 vCPUs (AMD EPYC), summing to 46 s.", "Our DFT code, r²SCAN single point with band energies (8 atoms, 648 k-points, bands at 160 k-points, spin-polarised): 19 s on 16 vCPUs (AMD EPYC).", "Our DFT code, r²SCAN single point with density of states (8 atoms, 144 k-points, 1,152-point k-mesh for the density of states, spin-polarised): 12 s on 16 vCPUs (AMD EPYC).", "Our DFT code, r²SCAN+SOC single point with density of states (8 atoms, 144 k-points, 1,152-point k-mesh for the density of states): 28 s on 16 vCPUs (AMD EPYC).", "Together these used 37 vCPU-minutes."]}}